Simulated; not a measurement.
{"material": "WSi₂ on CdS(000-1)", "family": "semiconductors under one contact", "design": {"semiconductor": "CdS", "face": "(000-1)", "contact": "WSi2"}, "name": "WSi₂ on CdS(000-1)", "semiconductor": "CdS", "semiconductor_face": "(000-1)", "contact": "WSi2", "contact_structure": "MoSi₂ type", "contact_space_group": "I4/mmm", "spin": "none, so any magnetic order is left out", "terminating_element": null, "segregated_element": null, "method": "Periodic cells of alternating semiconductor and contact, each with two interfaces and its own orientation of the contact, which takes the strain. The learned potential PET-MAD chose each cell's endings and arrangement. Our DFT code then relaxed all but the semiconductor's middle in r²SCAN (PAW, 480 eV). A barrier joins r²SCAN's Fermi level to the bulk's HSE06 band edges through the electrostatic potential in that middle, with spin–orbit coupling in the valence edge. It is the named face's, and the interface energy is the mean of that face's and the opposite one's. The interface energy is against the bulk semiconductor and the strained contact, whose strain energy is the learned potential's, at the chemical potentials given, which are in the middle of any range that is left free, and against the pure element for any added atoms. That with no reservoir has each cell at the potentials that favour it least, of those that the two crystals allow. A relaxation has settled once its forces are under 0.12 eV/Å and the next step promises under 0.03 eV, or once they are under 0.35 eV/Å and two steps have gained under 0.03 eV.", "check_against_measurements": {"summary": "The calculated electron barriers were compared with 84 published values, for cleanly laid metals and a few silicides on 16 semiconductors, and their difference between two semiconductors under one contact was 0.42 eV off (root mean square), or 0.38 eV without two partly finished cases. Diamond, SiC, GaN and ZnO were then set aside, as their barriers had been 0.6 to 1.2 eV off in separate checks of changing the contact, and on the other eleven it was 0.30 eV off, against 0.58 eV for predicting none, with barriers that were 0.16 eV too low on average, and nearly 0.4 eV on ZnS, ZnTe and CdTe. The difference between two contacts on one III–V crystal was worse than predicting none, and so was that between two nitrides or other such compounds on Si or Ge. On Ge, counting a later comparison, six of the seven contacts that were calculated under 0.35 eV measure 0.49 to 0.60. The ordered alloys, InAs, GaSb, AlSb, AlP, BP, BAs, BeTe, CdSe, the polar faces of CdS, compound contacts on any of these but Si and Ge, hole barriers, interface energies and the effect of changing the face are unchecked.", "properties": {"electron barrier": {"bar": "missed, with an error in a change of 0.42 eV, against a bar of 0.40 and 1.50 for predicting no change, once two partly finished cases are counted", "least_change_taken_as_resolved": "0.45 eV"}}, "failed": {"a barrier's change between two contacts on one III–V crystal": "an error in a change of 0.22 eV, against a bar of 0.40 and 0.17 for predicting no change", "a barrier's change between two nitrides or other such compounds on Si or Ge": "an error in a change of 0.36 eV, against a bar of 0.40 and 0.26 for predicting no change"}}, "notes": ["with one cell, the barrier is that of the arrangement found, and another search could give a different one", "on this polar face the barrier is rough, as the potential's slope in the semiconductor's middle is followed in a straight line to the face", "every interface is clean and at 0 K; the search lets the outer 3 to 4 Å of each crystal mix, which for a reactive metal can take up most or all of the contact, as that may be only 11 Å thick", "the search is short and can miss the lowest arrangement, and the barriers have no image lowering or band bending", "the k-mesh is shifted to leave out the zone's centre, so states at a band's very edge aren't sampled; a negative barrier means that the Fermi level lies in the band, and its size is rough", "VASP supplied the band edges' small steps from the k-mesh to the true extrema, and the spin–orbit shift", "the search could add or remove outer atoms, so the element that meets the contact needn't be the one that usually ends this face"], "caution": "Some of these results are doubtful; see the notes after them.", "electron_barrier_eV": 0.27, "hole_barrier_eV": 1.89, "hse06_band_gap_eV": 2.16, "interface_energy_J_per_m2": 1.63, "interface_energy_with_no_reservoir_J_per_m2": 2.2, "values_are": "means over the cells", "cells_without_a_result": 0, "barrier_standard_error_eV": 0.14, "barrier_standard_error_is": "from the 0.14 eV by which such a contact's cells usually scatter", "chemical_potentials_against_the_elements_eV": {"Cd": -0.81, "S": -0.81, "W": -0.47, "Si": -0.23}, "cells": [{"contact_face": "(110)", "contact_strains_percent": [6.9, 6.0], "area_angstrom2": 60.2, "formula": "Cd28S33Si33W16", "electron_barrier_eV": 0.27, "hole_barrier_eV": 1.89, "interface_energy_J_per_m2": 1.63, "rough_electron_barrier_at_the_opposite_face_eV": -0.2, "k_mesh": [4, 4, 1], "largest_force_eV_per_angstrom": 0.113, "relaxation_settled": true, "thickest_mixed_layer_angstrom": 0.0, "contact_atoms": 49, "contact_atoms_over_3.6_angstrom_from_the_semiconductors": 28, "structure_from_the_learned_potential": {"lattice_angstrom": [[8.341, 0.0, 0.0], [4.17, 7.223, 0.0], [0.561, 0.976, 37.966]], "species": ["Si", "Si", "Si", "Si", "W", "Si", "W", "Si", "W", "Si", "Si", "W", "Si", "S", "S", "S", "S", "S", "Cd", "Cd", "Cd", "Cd", "S", "S", "S", "S", "Cd", "Cd", "Cd", "Cd", "S", "S", "S", "S", "Cd", "Cd", "Cd", "Cd", "S", "S", "S", "S", "Cd", "Cd", "Cd", "Cd", "S", "S", "S", "S", "Cd", "Cd", "Cd", "Cd", "S", "S", "S", "S", "Cd", "Cd", "Cd", "Cd", "S", "S", "S", "S", "Cd", "Cd", "Cd", "Cd", "S", "S", "S", "S", "Si", "Si", "W", "W", "W", "Si", "Si", "Si", "Si", "W", "W", "W", "Si", "Si", "Si", "Si", "Si", "Si", "Si", "Si", "Si", "Si", "Si", "Si", "W", "W", "W", "Si", "Si", "Si", "Si", "Si", "Si", "W", "W", "W"], "cartesian_positions_angstrom": [[3.329, 3.82, -14.511], [8.039, 1.587, -14.478], [4.811, 1.468, -14.5], [5.158, 6.354, -14.499], [10.413, 6.179, -14.537], [9.08, 3.971, -14.456], [2.237, 1.403, -14.57], [7.796, 6.218, -14.468], [6.481, 3.917, -14.447], [6.478, 1.218, -12.832], [4.155, 5.42, -12.585], [4.265, 2.888, -12.438], [2.139, 1.076, -12.119], [10.524, 6.349, -12.052], [6.576, 3.282, -11.918], [10.266, 3.157, -11.475], [4.042, 0.816, -11.123], [5.31, 6.633, -11.064], [2.079, 3.572, -8.974], [4.186, 7.16, -8.765], [4.142, 0.086, -8.668], [6.284, 3.67, -9.011], [8.354, 4.847, -8.141], [6.327, 1.262, -8.117], [4.162, 4.723, -8.094], [2.026, 1.243, -7.977], [6.256, 1.204, -5.5], [8.341, 4.816, -5.5], [2.085, 1.204, -5.5], [4.17, 4.816, -5.5], [0.0, 0.0, -4.666], [10.426, 3.612, -4.666], [8.341, 7.223, -4.666], [6.256, 3.612, -4.666], [0.0, 0.0, -2.112], [10.426, 3.612, -2.112], [8.341, 7.223, -2.112], [6.256, 3.612, -2.112], [6.256, 1.204, -1.277], [8.341, 4.816, -1.277], [2.085, 1.204, -1.277], [4.17, 4.816, -1.277], [6.256, 1.204, 1.277], [8.341, 4.816, 1.277], [2.085, 1.204, 1.277], [4.17, 4.816, 1.277], [0.0, 0.0, 2.112], [10.426, 3.612, 2.112], [8.341, 7.223, 2.112], [6.256, 3.612, 2.112], [0.0, 0.0, 4.666], [10.426, 3.612, 4.666], [8.341, 7.223, 4.666], [6.256, 3.612, 4.666], [6.256, 1.204, 5.5], [8.341, 4.816, 5.5], [2.085, 1.204, 5.5], [4.17, 4.816, 5.5], [2.103, 1.305, 8.028], [8.22, 4.789, 8.033], [6.322, 1.143, 8.034], [4.178, 4.801, 8.055], [4.162, 0.005, 8.796], [4.271, 7.22, 8.886], [10.361, 3.705, 8.887], [6.206, 3.517, 8.945], [4.134, 0.045, 11.3], [4.578, 7.242, 11.423], [10.153, 3.954, 11.417], [6.131, 3.181, 11.509], [4.169, 4.778, 12.13], [6.43, 0.717, 12.235], [7.88, 4.91, 12.245], [2.317, 1.587, 12.256], [4.011, 4.866, 14.394], [5.485, 2.492, 14.636], [7.044, 4.842, 14.666], [6.872, 0.093, 14.674], [2.682, 2.342, 14.674], [9.731, 4.855, 14.682], [5.462, 7.176, 14.691], [8.305, 2.404, 14.704], [4.144, 0.029, 14.739], [4.811, 3.656, 16.825], [8.994, 1.206, 16.882], [9.024, 6.037, 16.879], [6.23, 1.206, 16.825], [6.236, 5.975, 16.822], [7.598, 3.669, 16.834], [11.764, 6.064, 16.82], [10.42, 3.589, 16.827], [3.395, 1.26, 16.837], [5.499, 2.478, 19.042], [9.681, 4.858, 19.049], [1.331, 0.04, 19.074], [4.152, 4.809, 19.052], [8.328, 7.216, 19.043], [8.307, 2.39, 19.078], [6.917, 0.03, 19.052], [2.738, 2.425, 19.072], [6.909, 4.833, 19.055], [7.589, 3.687, 21.325], [11.768, 6.078, 21.258], [3.448, 1.213, 21.254], [6.237, 5.99, 21.312], [6.247, 1.194, 21.284], [10.399, 3.63, 21.266], [8.964, 1.201, 21.311], [4.865, 3.664, 21.288], [8.996, 6.038, 21.222]]}, "structure_relaxed_in_r2scan": {"lattice_angstrom": [[8.341, 0.0, 0.0], [4.17, 7.223, 0.0], [0.579, 0.914, 37.949]], "species": ["Si", "Si", "Si", "Si", "W", "Si", "W", "Si", "W", "Si", "Si", "W", "Si", "S", "S", "S", "S", "S", "Cd", "Cd", "Cd", "Cd", "S", "S", "S", "S", "Cd", "Cd", "Cd", "Cd", "S", "S", "S", "S", "Cd", "Cd", "Cd", "Cd", "S", "S", "S", "S", "Cd", "Cd", "Cd", "Cd", "S", "S", "S", "S", "Cd", "Cd", "Cd", "Cd", "S", "S", "S", "S", "Cd", "Cd", "Cd", "Cd", "S", "S", "S", "S", "Cd", "Cd", "Cd", "Cd", "S", "S", "S", "S", "Si", "Si", "W", "W", "W", "Si", "Si", "Si", "Si", "W", "W", "W", "Si", "Si", "Si", "Si", "Si", "Si", "Si", "Si", "Si", "Si", "Si", "Si", "W", "W", "W", "Si", "Si", "Si", "Si", "Si", "Si", "W", "W", "W"], "cartesian_positions_angstrom": [[3.25, 3.854, -14.473], [8.053, 1.697, -14.436], [4.784, 1.448, -14.49], [5.214, 6.413, -14.454], [10.389, 6.256, -14.468], [9.047, 4.051, -14.393], [2.259, 1.444, -14.522], [7.792, 6.244, -14.403], [6.465, 3.947, -14.371], [6.46, 1.188, -12.842], [4.143, 5.424, -12.623], [4.223, 2.907, -12.425], [2.158, 1.08, -12.078], [10.562, 6.374, -11.922], [6.558, 3.183, -11.848], [10.225, 3.18, -11.47], [4.045, 0.863, -11.082], [5.373, 6.566, -11.074], [2.076, 3.562, -8.967], [4.196, 7.145, -8.853], [4.164, 0.033, -8.663], [6.237, 3.627, -9.043], [8.319, 4.799, -8.12], [6.341, 1.227, -8.097], [4.152, 4.717, -8.071], [2.038, 1.214, -7.972], [6.256, 1.204, -5.5], [8.341, 4.816, -5.5], [2.085, 1.204, -5.5], [4.17, 4.816, -5.5], [0.0, 0.0, -4.666], [10.426, 3.612, -4.666], [8.341, 7.223, -4.666], [6.256, 3.612, -4.666], [0.0, 0.0, -2.112], [10.426, 3.612, -2.112], [8.341, 7.223, -2.112], [6.256, 3.612, -2.112], [6.256, 1.204, -1.277], [8.341, 4.816, -1.277], [2.085, 1.204, -1.277], [4.17, 4.816, -1.277], [6.256, 1.204, 1.277], [8.341, 4.816, 1.277], [2.085, 1.204, 1.277], [4.17, 4.816, 1.277], [0.0, 0.0, 2.112], [10.426, 3.612, 2.112], [8.341, 7.223, 2.112], [6.256, 3.612, 2.112], [0.0, 0.0, 4.666], [10.426, 3.612, 4.666], [8.341, 7.223, 4.666], [6.256, 3.612, 4.666], [6.256, 1.204, 5.5], [8.341, 4.816, 5.5], [2.085, 1.204, 5.5], [4.17, 4.816, 5.5], [2.079, 1.299, 8.047], [8.216, 4.812, 8.042], [6.305, 1.131, 8.05], [4.148, 4.848, 8.07], [4.145, 0.014, 8.813], [4.249, 7.247, 8.931], [10.348, 3.711, 8.863], [6.182, 3.533, 8.856], [4.114, 0.052, 11.34], [4.536, 7.356, 11.529], [10.105, 3.997, 11.405], [6.058, 3.273, 11.414], [4.112, 4.863, 12.018], [6.366, 0.852, 12.216], [7.839, 4.904, 12.237], [2.314, 1.642, 12.253], [4.375, 4.404, 14.225], [5.544, 2.396, 14.648], [7.036, 4.811, 14.725], [6.841, 0.167, 14.723], [2.73, 2.306, 14.723], [9.789, 4.975, 14.708], [5.386, 7.214, 14.718], [8.349, 2.373, 14.739], [4.161, -0.031, 14.776], [4.834, 3.618, 16.873], [9.003, 1.21, 16.929], [9.036, 6.032, 16.928], [6.238, 1.224, 16.888], [6.235, 5.969, 16.846], [7.625, 3.658, 16.867], [11.784, 6.048, 16.796], [10.439, 3.593, 16.827], [3.407, 1.24, 16.876], [5.503, 2.466, 19.081], [9.684, 4.842, 19.087], [1.353, 0.034, 19.106], [4.154, 4.813, 19.072], [8.326, 7.195, 19.086], [8.341, 2.397, 19.12], [6.939, 0.022, 19.088], [2.743, 2.422, 19.131], [6.919, 4.824, 19.114], [7.582, 3.662, 21.377], [11.786, 6.072, 21.302], [3.464, 1.177, 21.295], [6.215, 5.979, 21.362], [6.262, 1.186, 21.299], [10.41, 3.644, 21.307], [8.956, 1.188, 21.392], [4.863, 3.661, 21.328], [8.999, 6.03, 21.285]]}}], "notes_on_the_results": {"notes": ["in cell 1 the two interfaces together are rich in the semiconductor's anions, as the search could choose among a face's endings and add atoms; a real contact with fewer to draw on could have another barrier", "the search could add or remove atoms at the chemical potentials given, as if from a reservoir, and the interface energy includes what that gained; had the two crystals been their only source, with pure elements left over, the same cells would give 2.20 J/m², or less if those elements reacted in turn", "the calculated gap is 0.2 to 0.4 eV narrower than the measured one"]}, "run_times": ["structure search with the learned potential PET-MAD (110 atoms): 573 s on 16 vCPUs (Intel Xeon).", "r²SCAN relaxation in our DFT code (110 atoms): 192 s on 16 vCPUs (AMD EPYC).", "r²SCAN single point in our DFT code (110 atoms): 315 s on 16 vCPUs (AMD EPYC)."]}